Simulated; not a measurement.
{"formula": "Na2CrH5", "space_group": "Pnma", "property": "magnetic ground state among collinear orders", "method": {"name": "r²SCAN", "program": "dft", "known_error": "On insulators without a U in our tests, it told rightly whether a magnet has a net moment or is an antiferromagnet in 124 of 135, missed measured ordered moments by 0.4 μB on average, and gave an order to 9 of 22 that really have none. Its competing phases and elements may have used any of our builds. Put on one zero, their energies agreed within 0.13 meV per atom in nine of ten, but about one magnetic run in fifty ended in another state."}, "notes": ["The moments are spins alone, and a site's is that within a sphere whose radius is about 0.4 of its atom's shortest bond."], "caution": "Some of these results are doubtful; see the notes after them.", "structure": {"cell": {"a": 6.665, "b": 5.01, "c": 10.171}, "sites": [["Na", "4c", 0.01, 0.25, 0.2251], ["Na", "4c", 0.3516, 0.25, 0.9182], ["Cr", "4c", 0.3367, 0.25, 0.5559], ["H", "4a", 0, 0, 0], ["H", "4c", 0.2185, 0.25, 0.4028], ["H", "4c", 0.455, 0.25, 0.7029], ["H", "8d", 0.1795, 0.0108, 0.6096]], "relaxed_in": "r²SCAN", "starting_structure": "a calculated one from the Alexandria database"}, "values": {"magnetic_order": "antiferromagnetic", "kind_of_order_is_decided_in_this_method": true, "net_moment_μB_per_formula_unit": 0.0, "site_moments_μB": {"Cr": [2.07, -2.07]}, "list_of_orders": [{"order": "the ground state's order (spins opposed in all of the Cr–Cr pairs at 3.54 Å, none at 5.15 Å and none at 7.06 Å)", "energy_meV_per_magnetic_atom": -51}, {"order": "spins opposed in all of the Cr–Cr pairs at 3.54 Å, half at 5.15 Å and half at 7.06 Å", "energy_meV_per_magnetic_atom": -50}, {"order": "spins opposed in all of the Cr–Cr pairs at 3.54 Å, all at 5.15 Å and all at 7.06 Å", "energy_meV_per_magnetic_atom": -48}, {"order": "spins opposed in half of the Cr–Cr pairs at 3.54 Å, none at 5.15 Å and none at 7.06 Å", "energy_meV_per_magnetic_atom": -28}, {"order": "parallel spins", "energy_meV_per_magnetic_atom": 0}]}, "ground_state": {"method": "r²SCAN", "program": "dft", "energy_above_hull_meV_per_atom": 6}, "notes_on_the_results": {"notes": ["By their coarse meshes of k-points, the list's energies can be several meV off.", "Spins are opposed in all of the Cr–Cr pairs at 3.51 Å and in none at 5.01 Å. The spins form alternating (010) layers, 2.5 Å apart.", "This is the lowest state found from 13 collinear starts. The list's distances and energies, per Cr, are from rougher runs with fewer k-points, on the structure relaxed from parallel spins. With the two compared states relaxed and with the full k-points, this state lies 54 meV per Cr below parallel spins. The list leaves out further states, from −28 up.", "Without a U, the gap in r²SCAN of a compound with moments on an open d shell can be several times too narrow."]}}